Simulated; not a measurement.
{"formula": "BaBPO5", "space_group": "P3_121", "property": "surface energy and band edges", "of": {"face": "(2 1 -3 0)", "terminations": ["O (out of BO2), with BaPO2 (out of Ba2BP2O2) at 1.13 Å, O at 1.34 Å, half a plane of O at 1.60 Å, BaP at 2.08 Å, BO (out of BO2) at 2.34 Å, O at 2.47 Å, 2 O (out of 3 O) at 2.69 Å, O at 3.09 Å, BO2 at 3.21 Å, BaBPO2 (out of Ba2BP2O2) at 3.46 Å, O at 3.67 Å, half a plane of O at 3.93 Å and BaP at 4.42 Å beneath it as cut", "O, with half a plane of O at 0.34 Å, BaP (out of Ba2BP2O2) at 0.92 Å, O (out of 3 O) at 1.73 Å, O (out of BO2) at 2.06 Å, O at 2.34 Å, half a plane of O at 2.67 Å, BaBP (out of Ba2BP2O2) at 3.24 Å, BO2 at 3.45 Å, O at 3.57 Å, 3 O at 4.00 Å, O at 4.19 Å, BO (out of BO2) at 4.35 Å and BaP at 4.58 Å beneath it as cut"]}, "method": {"name": "r²SCAN on a slab, with HSE06 for the band edges that are marked so", "program": "dft", "known_error": "In our tests on ten faces, ionisation energies were on average 0.4 eV off in HSE06 and 0.8 in r²SCAN, and up to 1.1 and 1.7 too low (MgO), and seven faces' affinities 0.3 and 0.4 eV off on average, and up to 0.9 and 1.2; the surface energy is untested."}, "notes": ["The band edges are the crystal's own, and leave out the face's states in the gap, which either side may hold.", "The cut isn't flat, but goes round some atoms.", "The cut breaks 18.2 Ba–O (2.68 to 2.92 Å) bonds per nm², for the two new faces together.", "The slab's two sides differ, so its energy and stress are their means, and any pair of numbers is in the order of the terminations.", "The slab is bare and stoichiometric. A learned potential (PET-OMat) chose its cut and starting positions, from which r²SCAN relaxed it, with its middle held. A reconstruction may have been missed.", "The remaining notes are on the crystal's structure and ground state.", "The gap in r²SCAN is typically 20 to 30% too narrow, by our tests."], "caution": "Some of these results are doubtful; see the notes after them.", "values": {"mean_surface_energy_J_per_m2": 0.63, "ionisation_energy_eV": [7.2, 7.01], "electron_affinity_eV": [0.8, 0.61], "ionisation_energy_hse06_eV": [8.05, 7.86], "electron_affinity_hse06_eV": [0.52, 0.33], "filled_surface_states_above_valence_top_eV": 0.55, "empty_surface_states_below_conduction_bottom_eV": 0.76, "mean_tensile_surface_stress_averaged_over_directions_N_per_m": 1.1, "outer_atoms_move_out_from_slab_middle_A": [{"O": -0.15}, {"O": -0.06}]}, "structure": {"cell": {"a": 7.136, "c": 6.996}, "sites": [["Ba", "3a", 0.3939, 0, "1/3"], ["B", "3a", 0.9068, 0, "1/3"], ["P", "3b", 0.389, 0, "5/6"], ["O", "3b", 0.9596, 0, "5/6"], ["O", "6c", 0.1391, 0.3216, 0.0368], ["O", "6c", 0.1432, 0.5702, 0.2994]], "relaxed_in": "r²SCAN", "starting_structure": "a calculated one from the Materials Project", "slab": {"atoms": 192, "thickness_A": 18.7, "surface_cell": {"a": 7.0, "b": 18.88, "gamma": 90.0}}}, "ground_state": {"method": "r²SCAN", "program": "dft", "energy_above_hull_meV_per_atom": 0, "magnetic_order": "none"}, "notes_on_the_results": {"notes": ["The lowest of the face's empty states lies only 1.37 eV under the lower of the two vacuum levels. If it's on that side, it may reach well outside the face.", "The gap is wider than any in our tests, so the band edges may be off by more than in those."]}, "run_times": {"this_property": ["The learned potential PET-OMat, first guess at the structure, which DFT may not use (24 atoms): 14 s on 4 vCPUs (AMD EPYC).", "The learned potential PET-OMat, screening and relaxations of candidate slabs, 3 runs (at most 128 atoms): from 1.8 min (1 face) to 8.6 min (12 faces) on 16 vCPUs (Intel Xeon), summing to 13 min.", "r²SCAN relaxation in a fixed cell, 6 runs (cell with vacuum): from 34 s (48 atoms, 9 k-points, 8 steps) to 2.6 min (192 atoms, 3 k-points, 7 steps) on 16 vCPUs (AMD EPYC), summing to 7.0 min.", "r²SCAN single point, 13 runs: from 15 s (72 atoms, 2 k-points, cell with vacuum) to 3.8 min (120 atoms, 40 k-points, cell with vacuum) on 16 vCPUs (AMD EPYC), summing to 17 min.", "r²SCAN single point, 4 runs: from 16 s (24 atoms, 36 k-points) to 43 s (24 atoms, 66 k-points) on 4 vCPUs (AMD EPYC), summing to 2.0 min.", "r²SCAN single point with band energies, 3 runs (cell with vacuum): from 45 s (72 atoms, 9 k-points, bands at 16 k-points) to 7.2 min (192 atoms, 6 k-points, bands at 11 k-points) on 16 vCPUs (AMD EPYC), summing to 9.7 min.", "r²SCAN single point with band energies, 2 runs (24 atoms, bands at 1 k-point): 11 s (18 k-points) and 13 s (3×3×3 k-mesh) on 4 vCPUs (AMD EPYC).", "HSE06 single point (24 atoms, 18 k-points): 13 s on 16 vCPUs (AMD EPYC).", "HSE06 single point, 3 runs (cell with vacuum): from 45 s (72 atoms, 2 k-points) to 2.3 min (120 atoms, 2 k-points) on 16 vCPUs (AMD EPYC), summing to 3.9 min.", "Together these used 14 vCPU-hours.", "These runs were for 4 cuts of its faces together."]}}